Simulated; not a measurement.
{"formula": "Ca2In5Sn5", "space_group": "P-1", "property": "electric field gradients and quadrupole couplings", "method": {"name": "r²SCAN", "program": "dft", "known_error": "In our tests on 74 crystals, 83 quadrupole couplings of various elements lay typically 10% from the measured ones, and within 25% four times in five, though small ones can be far off."}, "notes": ["The gradients are for atoms at rest. Vzz is the tensor's principal value of largest size. A coupling is the size of eQVzz/h, for the isotope's tabulated quadrupole moment Q (Stone, IAEA, INDC(NDS)-0833, 2021). A site's number counts its element's sites in the structure's order.", "Spin–orbit coupling is left out, which can move the gradients at and beside In and Sn. In our tests it moved some heavy elements' by next to nothing, and Bi's in Bi₂Se₃ by over half.", "The remaining notes are on the crystal's structure and ground state.", "The crystal's structure is within 0.1 Å of space group C2/m.", "r²SCAN puts grey tin, the reference for Sn, about 0.1 eV per atom too far below white tin, the metal (against the real difference in Mehl et al., arXiv:2010.07168). So a metal's formation energy can be about 0.1 eV too high for each Sn atom, as our fit to measured intermetallics also finds, with a wide scatter. That changes its energy above the hull only where elemental Sn is a competing phase."], "caution": "Some of these results are doubtful; see the notes after them.", "structure": {"cell": {"a": 4.465, "b": 6.962, "c": 11.749, "alpha": 73.63, "beta": 79.12, "gamma": 71.56}, "sites": [["Ca", "2i", 0.0616, 0.621, 0.2559], ["In", "1a", 0, 0, 0], ["In", "2i", 0.1635, 0.172, 0.4998], ["In", "2i", 0.2621, 0.7744, 0.7019], ["Sn", "1h", 0.5, 0.5, 0.5], ["Sn", "2i", 0.3294, 0.3717, 0.9685], ["Sn", "2i", 0.3883, 1.0267, 0.1943]], "relaxed_in": "r²SCAN", "starting_structure": "a calculated one from the Alexandria database"}, "values": {"sites": {"Ca": {"Vzz_1e21_V_per_m2": 0.83, "asymmetry": 0.48, "isotope": "43Ca", "quadrupole_coupling_size_MHz": 0.821, "highest_NQR_line_MHz": 0.172}, "In1": {"Vzz_1e21_V_per_m2": -8.56, "asymmetry": 0.92, "Vzz_axis": "towards a neighbouring Ca", "isotope": "115In", "quadrupole_coupling_size_MHz": 160, "highest_NQR_line_MHz": 24.7}, "In2": {"Vzz_1e21_V_per_m2": -4.79, "asymmetry": 0.81, "Vzz_axis": "at 25° to its shortest bond (to In)", "isotope": "115In", "quadrupole_coupling_size_MHz": 89.4, "highest_NQR_line_MHz": 14.1}, "In3": {"Vzz_1e21_V_per_m2": 5.59, "asymmetry": 0.89, "Vzz_axis": "at 66° to its shortest bond (to Sn)", "isotope": "115In", "quadrupole_coupling_size_MHz": 104, "highest_NQR_line_MHz": 16.2}, "Sn1": {"Vzz_1e21_V_per_m2": 12.7, "asymmetry": 0.57}, "Sn2": {"Vzz_1e21_V_per_m2": 7.67, "asymmetry": 0.18}, "Sn3": {"Vzz_1e21_V_per_m2": 11.3, "asymmetry": 0.06}}}, "ground_state": {"method": "r²SCAN", "program": "dft", "energy_above_hull_meV_per_atom": 82, "magnetic_order": "none"}, "notes_on_the_results": {"notes": ["By Löwdin's projections, In1's p orbital along the axis of Vzz holds 0.72 electrons, and the two across it 0.54 each on average; In2's p orbital along the axis of Vzz holds 0.65 electrons, and the two across it 0.60 each on average; In3's p orbital along the axis of Vzz holds 0.60 electrons, and the two across it 0.71 each on average. These counts move charge from anions to cations, so they compare only between sites with like neighbours, and to about 0.03 electron. In our tests an imbalance of under 0.2 electron followed the gradient poorly.", "At Ca, Sn1, Sn2 and Sn3, a coarser mesh of k-points may change the gradient by up to a quarter, or by 0.04 × 10²¹ V/m² where it is small.", "Where the asymmetry is near 1, Vzz's sign and axis say little.", "The remaining notes are on the crystal's structure and ground state.", "The crystal's relaxation moved far from the starting structure."]}, "run_times": {"this_property": ["r²SCAN single point with electric field gradients, 2 runs (12 atoms): 31 s (308 k-points) and 58 s (630 k-points) on 16 vCPUs (Intel Xeon).", "r²SCAN single point (12 atoms, 308 k-points): 70 s on 16 vCPUs (Intel Xeon).", "Together these used 42 vCPU-minutes."]}}